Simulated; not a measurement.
{"formula": "WFe4Pd", "space_group": "F-43m", "property": "optical response and colour of a metal", "method": {"name": "r²SCAN", "program": "dft", "known_error": "In our tests on 21 metals, its reflectance near 633 nm missed the measured one by 4 percentage points in the median, but by 19 to 28 in copper, TiN and AuAl₂, and in an earlier test by 38 in VN."}, "notes": ["The spectrum is that of independent particles, without local fields or spin–orbit coupling. The free electrons' damping isn't calculated, but taken as 0.1 eV. The transitions between bands are smeared by 0.1 eV, and their lifetimes, which would smooth peaks and dips, are left out.", "A reflectance is a flat surface's at normal incidence, and the colour is that of its mirror reflection in daylight. They and ε are means over polarisations. The film is free-standing and has that mean ε, and the sunlight is AM1.5G. The sphere is far smaller than the wavelength, and a value for a range is a mean over photon energy.", "These are the figures of the magnetic order that is given, and can change much with that order. The plasma energy and colour can be far off if the moments are false.", "The lowest plasmon is taken as the first energy at which ε₁ rises through zero with an ε₂ under 2, or under 5 if that zero is sharp. The strongest peak of energy loss can lie far higher. Over 8 eV ε₁ often grazes zero, so the plasmon can be many eV wide, and another zero could have counted. Its energy hasn't been tested against measurement.", "The remaining notes are on the crystal's structure and ground state.", "r²SCAN puts the magnetic metals Cr, Fe and Co too low in energy beside many of their compounds, so one that has been made can seem unstable, most of all where that element is among its competing phases.", "The magnetic orders were compared without spin–orbit coupling, which is strong on W, and can change which is lowest.", "r²SCAN can give a metal moments that are too large, or that the real one lacks, and can choose the wrong order."], "structure": {"cell": {"a": 6.727}, "sites": [["W", "4a", 0, 0, 0], ["Fe", "16e", 0.6259, 0.6259, 0.6259], ["Pd", "4c", 0.25, 0.25, 0.25]], "relaxed_in": "r²SCAN", "starting_structure": "a calculated one from the Alexandria database"}, "values": {"unscreened_plasma_energy_of_free_electrons_eV": 3.67, "lowest_plasmon_eV": 16.29, "interband_onset_eV": null, "reflectance_percent": {"450 nm": 54, "550 nm": 57, "633 nm": 61, "650 nm": 61}, "permittivity_at_633_nm": {"ε1": -1.8, "ε2": 29}, "interband_ε2": {"0.5 eV": 46, "0.75 eV": 73, "1 eV": 59, "1.25 eV": 46, "1.5 eV": 34, "2 eV": 27, "3 eV": 21, "5 eV": 11}, "plasmonic_quality_−ε1/ε2_at_633_nm": 0.06, "colour_CIELAB": {"L*": 80, "a*": 0, "b*": 3, "C*": 3}, "sunlight_absorbed_by_an_opaque_piece_percent": 38, "daylight_through_a_10_nm_film_percent": 17, "absorption_of_a_small_sphere_in_water_um2_per_um3": {"400 to 700 nm": 11, "700 to 1350 nm": 3.6}, "mean_interband_ε2_from_800_to_2500_nm": 54}, "ground_state": {"method": "r²SCAN", "program": "dft", "energy_above_hull_meV_per_atom": 158, "magnetic_order": "ferrimagnetic"}, "notes_on_the_results": {"notes": ["The mean ε₁ first rises through zero at 0.43 eV, but with an ε₂ of 60 that is too damped to count as a plasmon. The lowest zero that is sharp, or has little loss, is the plasmon at 16.29 eV.", "Up to 8 eV, the mean ε₂ of the transitions between bands has a local peak of 76 at 0.8 eV. It is already over 1 at 0.3 eV, the lowest energy that is looked at, so no onset is given. A clear window, in which it stays under 1 just above the plasmon, is looked for only where the plasmon lies under 5 eV.", "The absorption of a small sphere of it in water has no strong, clear peak between 0.5 and 5 eV, but rises to 43 μm² per μm³ by 5 eV. The sphere's plasmon needs ε₁ near −3.5 and a small ε₂."]}, "run_times": {"this_property": ["r²SCAN single point with independent-particle optics (6 atoms, 11×11×11 k-mesh, 108 bands, k·p interpolation between the k-points, spin-polarised): 65 s on 4 vCPUs (AMD EPYC)."]}}